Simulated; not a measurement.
{"material": "amorphous SiO₂/largely crystalline HfO₂ with an oxide layer of 75% Sr and 25% Ba", "family": "dipole layers between amorphous silica and largely crystalline hafnia", "design": {"dopant": "Ba", "codopant": "Sr", "share": 75}, "added_cations_1e14_per_cm2": {"Ba": 1.81, "Sr": 5.44}, "method": "Learned potentials made this structure. NEP89 quenched the two films, and PET-MAD relaxed them, and then, with every mass set to 25 u, melted the middle of the stack at 5000 K, held it at 3200 K for 4.5 ps, cooled it to 1400 K in 9 ps and then to 100 K, and relaxed it. r²SCAN at 500 eV (PAW, Γ point, dipole correction) then relaxed it for up to 12 steps, towards 0.12 eV/Å. Atoms tagged 0 stayed where the potentials put them, and those tagged 2 moved as one body. The undoped stacks' and crystalline oxides' values were calculated beforehand in the DFT code, with the same PAW files. A threshold shift is the vacuum step of a blank, which is the same stack with a layer of HfO₂, less this stack's.", "check_against_measurements": "This method missed its check: for six elements, differences between mean shifts were 0.32 V off, where 0.25 was allowed and predicting no change gives 0.44. That supports a large change's direction, and not its size. The other quantities are unchecked. No measured shift was compared for Ba. Measured with Sr alone, in other stacks: the most negative of five caps of unknown dose (Kirsch et al., Applied Physics Letters, 2008), whose shifts were 0.25 to 0.6 V in size (Sivasubramani et al., VLSI Symposium 2007).", "limits": "There is no silicon channel, gate metal or fixed charge, and the layer was put at the interface by hand. The potentials have no explicit long-range electrostatics. PET-MAD's energies favour large dipoles more than r²SCAN's do, so it probably exaggerates differences between layers. The slab's free faces can set its gap. The melt's height is fixed by an assumed volume for each oxide, which the added thickness mostly repeats.", "note": "This is one small glass. Its step scatters from glass to glass by 0.6 to 1.2 V, depending on the layer, so only the mean of many is a prediction. A state's shares are as the DFT code divides it among the atoms, and another division would give other shares.", "zero_of_the_shifts": "The blank only adds HfO₂ to HfO₂, which should shift nothing, yet its vacuum step lies 0.26 ± 0.05 V from that of the stack with no layer, for an unknown cause. So the zero of these shifts is unsure by about that much, and those from the blank were mostly more negative than the measured ones.", "threshold_shift_of_all_cells_V": {"mean": -1.08, "standard_error": 0.088, "cells": 127, "mean_from_the_stack_with_no_layer": -0.823}, "r2SCAN": {"vacuum_step_hafnia_less_silica_eV": -0.924, "slab_gap_eV": 4.208, "highest_filled_state_shares": {"O": 0.95, "Si": 0.01, "Hf": 0.03, "Sr": 0.01, "Ba": 0.01}, "lowest_empty_state_shares": {"O": 0.4, "Si": 0.0, "Hf": 0.6, "Sr": 0.0, "Ba": 0.0}, "threshold_shift_V": -0.569, "largest_force_left_eV_per_angstrom": 0.273, "dopants": {"Ba": {"effective_coordination_number": 5.37, "oxygen_bond_angstrom": 2.727, "share_of_its_oxygens_on_Si": 0.33, "share_of_its_oxygens_on_Hf": 0.83}, "Sr": {"effective_coordination_number": 5.03, "oxygen_bond_angstrom": 2.489, "share_of_its_oxygens_on_Si": 0.71, "share_of_its_oxygens_on_Hf": 0.38}}, "Si_O_Si_bridges": 41, "oxygens_on_one_Si": 14, "O_O_bonds": 0}, "HSE06_on_that_structure": {"vacuum_step_hafnia_less_silica_eV": -1.067, "slab_gap_eV": 5.221}, "structure_from_the_learned_potentials": {"cell_angstrom": [10.5, 10.5, 29.0], "elements": "O Si Si O O Si Si O O Si O O Si O O O O O Si O O O O O O O O O Si O O Si O O O Si Si O O O Si O O O Si O O Si O O Si Si Si O Si O O O O Si O O Si Si Si O Si Si O O O O Hf Hf O Hf Hf O O O Hf Hf O O O O O O O O O O Hf O O O Hf Hf Hf O O O O O O Hf O Hf O O O O O O O O O Hf Hf Hf O O O Hf O O O Hf O O Hf Hf Hf O O Hf O O Hf O O Hf O Hf O O O O O Sr Sr O Ba Sr Ba Sr Sr Sr O O", "tags": "1000101111101001001100001010101011101111000010000101110001101010001001101211121122121222121222211212211122211212112222212111111212112122221111221111111111111111", "positions_angstrom": [[7.608, 0.14, 9.694], [2.773, 7.508, 5.975], [5.548, 6.995, 6.779], [3.584, 1.217, 7.72], [2.365, 2.013, 10.065], [3.217, 6.475, 8.485], [10.03, 5.546, 10.53], [3.272, 6.573, 10.08], [3.155, 2.171, 12.603], [2.172, 9.458, 10.792], [7.576, 2.608, 9.122], [2.497, 7.604, 7.574], [1.956, 1.758, 11.651], [8.548, 8.969, 5.817], [0.393, 4.509, 6.553], [10.122, 0.14, 9.761], [6.854, 7.806, 7.291], [10.115, 5.268, 8.916], [3.596, 1.213, 9.335], [3.751, 5.162, 15.761], [9.142, 8.653, 8.387], [6.147, 5.694, 6.017], [2.276, 0.732, 5.587], [8.913, 0.657, 7.354], [2.488, 8.218, 11.819], [10.33, 0.14, 5.209], [6.428, 5.308, 16.32], [8.212, 4.478, 7.26], [8.842, 0.168, 10.776], [4.796, 1.503, 5.437], [9.387, 4.261, 11.319], [2.027, 4.667, 6.507], [3.404, 10.159, 9.926], [7.476, 7.255, 12.737], [5.009, 1.941, 9.747], [0.05, 9.358, 8.807], [6.036, 3.222, 9.318], [1.604, 0.14, 11.74], [4.479, 9.687, 15.022], [1.019, 5.816, 11.113], [6.69, 4.342, 6.718], [7.545, 0.778, 5.093], [4.416, 7.71, 5.822], [2.776, 3.269, 6.097], [4.75, 0.629, 15.669], [5.593, 3.934, 7.86], [2.401, 5.958, 5.539], [9.656, 5.201, 7.369], [9.346, 6.672, 6.758], [5.073, 1.886, 14.725], [8.824, 0.057, 5.822], [2.394, 6.565, 11.459], [8.888, 7.817, 12.229], [1.134, 8.664, 9.794], [1.202, 10.078, 5.915], [2.55, 5.073, 7.995], [4.798, 6.534, 8.139], [9.22, 6.904, 10.863], [5.98, 4.155, 10.6], [6.364, 1.635, 5.85], [8.949, 3.191, 13.71], [6.475, 1.238, 7.433], [9.536, 2.894, 12.243], [3.366, 1.736, 6.204], [7.773, 1.135, 8.416], [0.888, 9.844, 7.505], [5.272, 5.404, 15.137], [8.456, 7.984, 7.083], [6.737, 3.186, 5.605], [3.187, 5.937, 12.665], [8.759, 1.567, 11.619], [1.851, 8.677, 5.321], [4.386, 3.365, 19.847], [4.585, 2.146, 23.481], [10.007, 2.146, 19.961], [8.313, 3.252, 19.813], [1.113, 8.576, 19.792], [2.834, 0.998, 23.905], [3.445, 1.062, 16.606], [10.096, 7.362, 19.262], [2.832, 10.064, 22.378], [6.338, 10.062, 22.376], [1.199, 4.865, 18.113], [4.585, 3.399, 21.899], [4.573, 9.659, 18.286], [6.337, 8.689, 23.846], [9.835, 8.688, 23.857], [8.096, 8.651, 21.894], [2.868, 9.792, 20.252], [2.833, 6.25, 23.906], [7.916, 6.789, 18.244], [4.585, 0.675, 22.09], [9.832, 4.808, 22.382], [8.084, 5.927, 22.086], [6.336, 0.997, 23.904], [1.198, 1.942, 18.116], [8.061, 8.254, 19.7], [4.584, 7.397, 23.478], [2.934, 6.05, 17.613], [1.077, 8.651, 21.894], [8.087, 3.401, 21.897], [7.83, 9.387, 18.113], [4.94, 1.683, 18.926], [7.889, 1.614, 18.706], [1.084, 0.678, 22.089], [2.832, 4.81, 22.384], [4.584, 5.924, 22.091], [1.16, 3.4, 19.673], [4.451, 4.534, 18.267], [6.336, 3.439, 23.852], [9.526, 0.742, 16.583], [8.087, 0.678, 22.086], [6.383, 9.725, 20.281], [9.796, 9.778, 20.162], [1.084, 3.4, 21.902], [2.831, 8.69, 23.846], [6.335, 6.249, 23.904], [8.087, 2.145, 23.479], [6.335, 4.811, 22.381], [6.263, 5.613, 18.395], [4.586, 8.649, 21.894], [1.177, 9.87, 18.242], [2.689, 7.306, 19.372], [6.365, 0.312, 18.564], [6.23, 7.14, 19.992], [2.755, 2.097, 19.993], [9.838, 4.648, 20.172], [8.086, 7.397, 23.477], [9.72, 6.206, 16.225], [9.83, 3.437, 23.856], [10.038, 0.721, 18.443], [2.928, 0.67, 18.544], [1.081, 7.398, 23.478], [2.782, 4.586, 20.328], [9.832, 6.245, 23.906], [9.835, 10.059, 22.379], [9.835, 0.994, 23.907], [1.082, 5.925, 22.09], [4.52, 8.261, 19.704], [8.242, 4.226, 18.048], [4.816, 7.035, 17.896], [9.708, 5.711, 18.07], [2.835, 3.44, 23.857], [1.084, 2.144, 23.484], [2.071, 7.338, 16.478], [9.941, 7.631, 13.437], [0.633, 2.538, 12.198], [8.803, 9.397, 11.745], [6.185, 0.475, 16.527], [5.523, 2.507, 12.48], [3.135, 7.787, 14.353], [5.803, 4.503, 13.884], [10.407, 8.634, 15.841], [5.57, 6.12, 11.937], [2.559, 3.002, 14.979], [8.439, 5.582, 14.294], [6.14, 8.395, 16.26], [7.809, 2.323, 15.976], [6.379, 4.262, 20.111], [5.305, 6.932, 14.59]]}, "structure_after_r2SCAN": {"cell_angstrom": [10.5, 10.5, 29.0], "elements": "O Si Si O O Si Si O O Si O O Si O O O O O Si O O O O O O O O O Si O O Si O O O Si Si O O O Si O O O Si O O Si O O Si Si Si O Si O O O O Si O O Si Si Si O Si Si O O O O Hf Hf O Hf Hf O O O Hf Hf O O O O O O O O O O Hf O O O Hf Hf Hf O O O O O O Hf O Hf O O O O O O O O O Hf Hf Hf O O O Hf O O O Hf O O Hf Hf Hf O O Hf O O Hf O O Hf O Hf O O O O O Sr Sr O Ba Sr Ba Sr Sr Sr O O", "tags": "1000101111101001001100001010101011101111000010000101110001101010001001101211121122121222121222211212211122211212112222212111111212112122221111221111111111111111", "positions_angstrom": [[7.613, 0.13, 9.685], [2.773, 7.508, 5.975], [5.548, 6.995, 6.779], [3.584, 1.217, 7.72], [2.546, 2.024, 10.107], [3.217, 6.475, 8.485], [10.022, 5.546, 10.531], [3.263, 6.585, 10.061], [3.224, 2.006, 12.734], [2.206, 9.44, 10.758], [7.624, 2.614, 9.094], [2.497, 7.604, 7.574], [2.094, 1.718, 11.663], [8.548, 8.969, 5.817], [0.393, 4.509, 6.553], [10.139, 0.152, 9.724], [6.854, 7.806, 7.291], [10.115, 5.268, 8.916], [3.686, 1.175, 9.323], [4.191, 4.595, 15.535], [9.142, 8.653, 8.387], [6.147, 5.694, 6.017], [2.276, 0.732, 5.587], [8.913, 0.657, 7.354], [2.524, 8.219, 11.789], [10.33, 0.14, 5.209], [6.909, 5.132, 15.835], [8.212, 4.478, 7.26], [8.87, 0.149, 10.74], [4.796, 1.503, 5.437], [9.424, 4.247, 11.341], [2.027, 4.667, 6.507], [3.454, 10.119, 9.888], [7.59, 7.378, 13.002], [5.116, 1.881, 9.703], [0.05, 9.358, 8.807], [6.074, 3.216, 9.287], [1.641, 0.128, 11.688], [5.077, 9.553, 14.35], [0.996, 5.883, 11.099], [6.69, 4.342, 6.718], [7.545, 0.778, 5.093], [4.416, 7.71, 5.822], [2.776, 3.269, 6.097], [5.408, 0.375, 15.201], [5.593, 3.934, 7.86], [2.401, 5.958, 5.539], [9.656, 5.201, 7.369], [9.346, 6.672, 6.758], [5.95, 1.717, 14.511], [8.824, 0.057, 5.822], [2.41, 6.566, 11.451], [8.951, 7.83, 12.264], [1.132, 8.658, 9.784], [1.202, 10.078, 5.915], [2.55, 5.073, 7.995], [4.798, 6.534, 8.139], [9.085, 6.82, 10.916], [6.006, 4.176, 10.53], [6.364, 1.635, 5.85], [9.27, 3.007, 13.668], [6.475, 1.238, 7.433], [9.693, 2.824, 12.149], [3.366, 1.736, 6.204], [7.773, 1.135, 8.416], [0.888, 9.844, 7.505], [5.576, 5.106, 14.823], [8.456, 7.984, 7.083], [6.737, 3.186, 5.605], [3.251, 5.927, 12.606], [8.838, 1.554, 11.547], [1.851, 8.677, 5.321], [5.09, 2.907, 19.38], [5.261, 1.661, 23.01], [10.656, 1.705, 19.497], [8.942, 2.822, 19.342], [1.796, 8.126, 19.319], [3.51, 0.512, 23.434], [4.095, 0.703, 16.162], [10.8, 6.93, 18.716], [3.508, 9.578, 21.907], [7.013, 9.576, 21.905], [1.848, 4.345, 17.642], [5.26, 2.914, 21.428], [5.192, 9.239, 17.828], [7.013, 8.204, 23.375], [10.511, 8.203, 23.386], [8.772, 8.166, 21.424], [3.535, 9.348, 19.786], [3.508, 5.765, 23.435], [8.622, 6.368, 17.748], [5.261, 0.189, 21.619], [10.508, 4.323, 21.911], [8.76, 5.441, 21.615], [7.012, 0.512, 23.433], [1.858, 1.527, 17.64], [8.769, 7.817, 19.216], [5.26, 6.911, 23.007], [3.538, 5.627, 17.305], [1.752, 8.165, 21.424], [8.763, 2.916, 21.426], [8.614, 8.986, 17.625], [5.651, 1.236, 18.459], [8.512, 1.162, 18.292], [1.76, 0.192, 21.618], [3.507, 4.324, 21.913], [5.259, 5.438, 21.62], [1.832, 2.926, 19.228], [5.174, 4.115, 17.856], [7.012, 2.953, 23.381], [10.202, 0.439, 16.143], [8.762, 0.192, 21.615], [7.056, 9.244, 19.784], [10.461, 9.307, 19.714], [1.759, 2.914, 21.431], [3.506, 8.204, 23.375], [7.01, 5.763, 23.434], [8.762, 1.659, 23.009], [7.01, 4.325, 21.91], [6.898, 5.269, 17.946], [5.261, 8.164, 21.424], [1.822, 9.468, 17.794], [3.365, 6.838, 19.078], [7.022, -0.18, 18.069], [6.934, 6.703, 19.52], [3.44, 1.637, 19.518], [10.492, 4.195, 19.689], [8.762, 6.911, 23.006], [10.399, 5.593, 15.744], [10.506, 2.951, 23.385], [10.662, 0.305, 18.008], [3.612, 0.214, 18.098], [1.757, 6.912, 23.008], [3.454, 4.12, 19.842], [10.507, 5.76, 23.436], [10.511, 9.573, 21.909], [10.51, 0.508, 23.436], [1.758, 5.44, 21.62], [5.195, 7.832, 19.25], [8.846, 3.782, 17.562], [5.414, 6.642, 17.503], [10.36, 5.214, 17.608], [3.51, 2.954, 23.386], [1.759, 1.658, 23.013], [2.568, 6.962, 16.328], [10.145, 7.613, 13.304], [0.771, 2.566, 11.994], [8.829, 9.374, 11.699], [6.801, -0.041, 16.062], [5.585, 2.426, 12.333], [3.379, 7.847, 14.23], [6.155, 4.419, 13.474], [10.731, 8.196, 15.738], [5.685, 6.16, 11.852], [2.468, 2.635, 15.22], [8.769, 5.301, 14.033], [6.774, 8.069, 15.391], [8.277, 1.967, 15.618], [7.062, 3.841, 19.676], [5.298, 6.643, 14.39]]}, "run_times": ["melt and quench of 2 cells with the learned potential PET-MAD, 64 runs (160 atoms): 2,636 to 7,212 s each on 4 vCPUs (AMD EPYC, Intel Xeon).", "r²SCAN relaxation, 127 runs (160 atoms): 93 to 1,221 s each on 16 vCPUs (AMD EPYC, Intel Xeon).", "HSE06 single point, 4 runs (160 atoms): 686 to 1,504 s each on 16 vCPUs (AMD EPYC, Intel Xeon)."]}